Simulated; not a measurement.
{"formula": "SrCrIrO6", "space_group": "P312", "property": "magnetic ordering temperature, exchange couplings and magnons", "method": {"name": "r²SCAN linear response, with a classical Monte Carlo", "program": "The DFT code and UppASD 6.0.2"}, "notes": ["These values belong to the calculated collinear order, which may well not be the real one, and another order would have others.", "The spins are turned slightly, with all the electrons free to relax, and the energy is mapped on E = −Σ J e·e over pairs of unit vectors, so a positive J favours parallel spins.", "The model leaves out anisotropy, which can hold a collinear order against a small gain.", "The Curie–Weiss temperature is much rougher than an ordering temperature, and can have the wrong sign where couplings compete.", "A coupling's neighbours are the number of such pairs that an atom of its first site has, on average.", "The values leave out spin–orbit coupling.", "The remaining notes are on the crystal's structure and ground state.", "The magnetic orders were compared without spin–orbit coupling, which is strong on Ir, and can change which is lowest.", "r²SCAN can choose the wrong magnetic order, or give one to a crystal that really has none."], "caution": "Some of these results are doubtful; see the notes after them.", "values": {"neel_temperature_K": null, "mean_field_temperature_K": null, "curie_weiss_temperature_K": -475, "model_keeps_the_order": false, "magnon_bandwidth_meV": null, "mean_spins_with_what_they_induce_μB": {"Cr": 1.61, "Ir": 2.35}, "chief_couplings": [{"pair": "Cr–Ir", "distance_Å": 2.95, "neighbours": 1, "spins": "opposed", "J_meV": -72.7}, {"pair": "Cr–Ir", "distance_Å": 2.95, "neighbours": 1, "spins": "opposed", "J_meV": -47.1}, {"pair": "Cr–Ir", "distance_Å": 2.95, "neighbours": 1, "spins": "parallel", "J_meV": -22.4}, {"pair": "Cr–Ir", "distance_Å": 5.9, "neighbours": 1, "spins": "parallel", "J_meV": 13.4}, {"pair": "Cr–Ir", "distance_Å": 5.9, "neighbours": 1, "spins": "parallel", "J_meV": 9.1}, {"pair": "Cr–Ir", "distance_Å": 5.9, "neighbours": 1, "spins": "parallel", "J_meV": 2.7}, {"pair": "Cr–Cr", "distance_Å": 5.11, "neighbours": 2, "spins": "parallel", "J_meV": -15.8}, {"pair": "Cr–Cr", "distance_Å": 5.11, "neighbours": 2, "spins": "opposed", "J_meV": -6.9}, {"pair": "Cr–Cr", "distance_Å": 5.11, "neighbours": 2, "spins": "opposed", "J_meV": -1.1}, {"pair": "Ir–Ir", "distance_Å": 5.11, "neighbours": 2, "spins": "opposed", "J_meV": 6.2}, {"pair": "Ir–Ir", "distance_Å": 5.11, "neighbours": 4, "spins": "half opposed", "J_meV": -2.1}, {"pair": "Ir–Ir", "distance_Å": 5.34, "neighbours": 1, "spins": "opposed", "J_meV": -2.0}, {"pair": "Ir–Ir", "distance_Å": 5.34, "neighbours": 1, "spins": "parallel", "J_meV": -1.4}]}, "structure": {"cell": {"a": 5.106, "c": 5.336}, "sites": [["Sr", "1a", 0, 0, 0], ["Cr", "1d", "1/3", "2/3", 0.5], ["Ir", "1f", "2/3", "1/3", 0.5], ["O", "6l", 0.3767, -0.005, 0.6964]], "relaxed_in": "r²SCAN", "starting_structure": "a calculated one from the Alexandria database"}, "ground_state": {"method": "r²SCAN", "program": "dft", "energy_above_hull_meV_per_atom": 193, "magnetic_order": "antiferromagnetic"}, "notes_on_the_results": {"notes": ["In this calculation it is an insulator, with a gap of 0.31 eV. That is judged on a k-mesh, between whose points so narrow a gap may close. The moment on O (0.27 μB) counts as induced, and not as a spin. Induced moments are by Hirshfeld's partitioning.", "All of one atom's couplings add up to: Cr +104, Ir +116 meV. In such a sum each counts as positive where it favours this order. The model fades them out between 7 and 14 Å, and each sum is of the faded ones, though the chief couplings are given whole. Pairs that the crystal's symmetry relates have different couplings in this order, which no Heisenberg model on a rigid lattice would give. One cause may be that the order strains the cell, so that the pairs' lengths differ from those listed by up to 0.12 Å. The couplings are therefore averaged for all but the magnons, and then add up to: Cr +86.3, Ir +71.1 meV. In the model, parallel spins lie 108 meV per spin above this order, with the structure held.", "Cooled in UppASD, the model ends in another collinear order, 11 meV per spin below this order. That gain is 21.4% of the cooled state's energy. In that state the Cr–Ir pairs at 2.95 Å that are parallel in this order have a mean cosine of −1.00, and the Cr–Ir pairs at 5.90 Å that are parallel in this order have a mean cosine of −1.00.", "In a classical Monte Carlo (UppASD) the cooled state orders at 88 K, against 399 K in mean field. Since that state isn't the collinear order that was calculated, neither of its temperatures is given as a value. Couplings from small turns may not hold so far from the calculated order, so they suggest only that turning some spins would lower it. The order's stiffness depends on distant couplings, which fade out of the model between 7 and 14 Å, so the Monte Carlo's figure is rough.", "The response is on a k-mesh of 75 points, with a smearing of 0.05 eV.", "With the same couplings, quantum spins that all had one S would have mean-field and Curie–Weiss temperatures (S + 1)/S times as large as these classical ones. But the model's moments differ in size, and if the real spins do too, no such factor holds.", "For Cr, Mn, Fe and Ni, r²SCAN's couplings are usually too strong (judging by Alaei et al., arXiv:2504.15764). Classical spins order too low, which partly hides that in the temperature.", "The remaining notes are on the crystal's structure and ground state.", "In its magnetic order, a distortion strains the crystal by up to 1.3% and shifts atoms by up to 0.05 Å, which is averaged out in the structure that is given.", "The ground state's band edges weren't searched for again with spin–orbit coupling, so its gap with that may be too wide.", "Without a U, the gap in r²SCAN of a compound with moments on an open d shell can be several times too narrow."]}, "run_times": {"this_property": ["r²SCAN single point (36 atoms, 32 k-points, spin-polarised, light settings): 14 s on 16 vCPUs (AMD EPYC).", "r²SCAN single point with exchange couplings (36 atoms, 75 k-points, spin-polarised): 81 min on 16 vCPUs (Intel Xeon).", "UppASD, classical Heisenberg Monte Carlo temperature scan with the model's ground state and spin waves (8 spins and 788 couplings per cell, supercells of some thousands of spins): 3.6 min on 2 vCPUs (AMD EPYC).", "Together these used 22 vCPU-hours."]}}